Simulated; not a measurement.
{"property": "binding of a point defect to a dislocation", "host": "GaN", "host_structure": "wurtzite", "dislocation": "threading mixed (a+c) dislocation", "burgers_vector": "1/3⟨11-23⟩, 6.08 Å long", "line": "[0001]", "glide_plane": "{1-100}", "form": "a bonding from a further search, split or spread over 8 Å", "defect": "interstitial F", "series": ["Interstitials at the threading mixed (a+c) dislocation in GaN, by defect", "Interstitial F at the dislocations of GaN, by dislocation"], "definition": "The defect's energy in the perfect crystal less that at its best place found at the core, each over the same cell without it, so that a positive value means attraction. The defect is defined by the atoms added and removed, and may take any shape. The main value has the Fermi level at the middle of each method's own gap, and on each side the charge that HSE06 makes stable there, among those found. The cores' own bands keep their filling.", "cell": "A periodic cell of 672 atoms, 10.4 Å long along the line, has two straight dislocations of opposite sign. Each lies 17 Å from the nearest other, and the cell was strained to cancel its mean stress, except along the line. One dislocation takes the defect.", "method": "Plane-wave PAW DFT in our DFT code, at 0 K, with no vibrations or spin–orbit coupling. Every run has a cutoff of 330 eV (the middle of its fade, and below the program's default for many elements) and Gaussian smearing of 0.01 eV. r²SCAN relaxed the structures, at its own lattice. The values in HSE06 and a dielectric-dependent r²SCAN hybrid (18.4% exact exchange, which is 1/ε∞ in r²SCAN) are single points on those. Each supercell's energy follows our DFT code's search for lower electronic states, magnetic ones included. The reference is a perfect supercell of 672 atoms with the same length along the line. Forces are under 0.02 eV/Å, at the k-point (¼, ¼, ¼). Charged cells have Kumagai and Oba's correction, with r²SCAN's static permittivity (a mean of 9.9), and the two cells are aligned by the potential at the atoms farthest from the cores. A charge counts only where our own test finds its carriers bound to the defect, and not spread through the cell or along a core. A carrier that only a hybrid's own relaxation would trap is missed.", "search": "At the core the learned potential PET-MAD made 96 relaxations, from unlike hollows and other places and from random leaps. At each charge of the main search another learned potential relaxed 76 starts. DFT relaxed 30 structures: the lowest of those, and at other charges its own lowest and some with a bond opened. The perfect crystal was searched likewise, with 21 in DFT.", "known_errors": "This kind of calculation missed its small check against measurements. In Si, r²SCAN binds neutral O 44% and neutral B 90% more strongly than measured, and neutral Au 53% more weakly, though measurements average over sites. A weaker check of sites, mostly against images of nitride alloys, passed with 9 of 10: in eight cases in GaN, AlN and diamond (four from one experiment) r²SCAN puts the solute on the observed side of the core, as its size alone would, and in GaN it picks the dislocation that gathers more Al, but not the one that gathers more Mg. Binding energies in other hosts, and the charge levels, are unchecked. In 15 repeats, a cell with 1.8 times the atoms changed r²SCAN's binding by 0.025 eV (3%) on average, and by up to 0.08 eV (20%) for a charged dopant in GaAs. In 5, a longer line changed it by 0.016 eV (1%) on average. In 29 random cases, two searches from different seeds, one twice as wide and neither with exchanges of atoms, gave main values within 0.05 eV in 25. For a vacancy and an interstitial in SiC they differed by 0.6 and 0.7 eV (19 and 66%). In 6 cases the energy at some charge differed by over 0.1 eV, so the other charges and the levels are less sure. On 67 bindings in 14 semiconductors, r²SCAN in VASP differed by 0.024 eV (2%) on average, and at most by 0.18 eV (43%), for Cu in InP. That leaves out five in which VASP ended in another spin state, and those in which it gave no value. In 58 tests of r²SCAN, PBEsol and RPBE on small cells, these settings gave forces within 0.5% of those at 600 eV with the default cores.", "doubts": ["Some of these results are doubtful; see the notes after them."], "charge": {"at_the_core": 0, "in_the_perfect_crystal": -1}, "binding_energy_eV": {"r²SCAN": 3.16, "HSE06": 3.43, "dielectric-dependent r²SCAN hybrid": 3.73}, "by_charge": {"+3": {"r²SCAN at the core": "3 Ga at 2.02–2.24 Å, 0.0 μB, but not stable while the clean core is neutral, so the core itself may hold these carriers", "r²SCAN in the perfect crystal": "4 Ga at 2.07–2.33 Å, 2.0 μB"}, "+2": {"r²SCAN at the core": "3 Ga at 2.00–2.24 Å, 1.0 μB", "r²SCAN in the perfect crystal": "3 Ga + 1 N at 2.00–2.41 Å, 1.0 μB", "binding_eV": {"r²SCAN": 5.1, "HSE06": 5.25}}, "+1": {"r²SCAN at the core": "3 Ga at 1.96–2.01 Å, 0.0 μB", "r²SCAN in the perfect crystal": "2 Ga + 1 N at 1.95–2.39 Å, 0.0 μB", "binding_eV": {"r²SCAN": 4.99}}, "0": {"r²SCAN at the core": "2 Ga at 1.86–1.96 Å, 1.0 μB", "r²SCAN in the perfect crystal": "3 Ga + 1 N at 1.87–2.31 Å, 1.0 μB", "binding_eV": {"r²SCAN": 4.2}}, "−1": {"r²SCAN at the core": "2 Ga at 1.85–1.91 Å, 0.0 μB", "r²SCAN in the perfect crystal": "3 Ga + 6 N at 1.97–2.43 Å, 0.0 μB", "binding_eV": {"HSE06": 3.29}}}, "charge_levels": {"about": "Transitions between the charges that count, in eV above the perfect crystal's valence edge, so with no shallow, hydrogen-like ones. HSE06 has only the charges that r²SCAN makes stable, or nearly so, in or near its gap, at the core or in the crystal. The core's are given only within the window in which the clean core stays neutral, as judged by the clean array's bands and by opening or forming a bond to trap two carriers, with like trials of one.", "r²SCAN": {"crystal's_gap": 2.37, "in_the_perfect_crystal": {"+3/+2": 0.02, "+2/−1": 0.34}, "at_the_core": {"+2/0": 0.89, "0/−1": 1.28}}, "HSE06": {"crystal's_gap": 3.21, "in_the_perfect_crystal": {"+3/+2": 0.51, "+2/−1": 0.94}, "at_the_core": {"+2/0": 1.51, "0/−1": 1.75}}}, "by_place": {"about": "r²SCAN's binding at each unlike place that it relaxed, with the charge −1 there and in the perfect crystal.", "columns": ["x from the core's middle (Å)", "y", "the clean site's volume (% over the crystal's)", "nearest atoms", "binding (eV)"], "rows": [[-0.4, -3.0, 9.8, "2 Ga at 1.85–1.91 Å"], [0.8, -3.0, 10.5, "2 Ga at 1.89–1.95 Å", 2.61], [0.2, 3.3, -1.2, "2 Ga at 1.80–1.95 Å", 2.1]]}, "structures_in_r²SCAN": {"about": "Of the main states. Atoms are given in Å from the guest, with z along the line, and at the core y normal to {1-100}. The crystal's nearest neighbours are 1.95 Å apart. An interstitial's clean site is the six nearest atoms of the clean cell. A Löwdin charge depends on its basis, and suits only a comparison of the two places.", "clean_core": {"period_ang": 5.18, "in_5.18_ang_of_line": {"rings_of_3_4_5_or_7_atoms": {"4": 2}, "atoms_without_their_four_usual_neighbours": {"Ga bonded to 3 N": 2, "N bonded to 3 Ga": 2}}, "shortest_and_longest_bonds_ang": {"Ga–N": [1.84, 2.31]}, "least_and_greatest_bond_angle_deg": [81, 143]}, "at_the_core": {"ang_from_the_core's_middle": 3.2, "side": "away from the extra half-plane (stretched)", "clean_site's_Voronoi_volume_percent_over_the_crystal's": 10.0, "electron's_potential_energy_at_the_clean_site_over_the_far_atoms'_eV": -0.03, "nearest_atoms": "2 Ga at 1.86–1.96 Å", "host_atoms_that_moved_over_0.3_bonds": 3, "Lowdin_charge_e": -0.42, "moment_added_to_the_cell_muB": 1.0, "guest's_Hirshfeld_moment_muB": 0.03, "atoms": ["F 0.00 0.00 0.00", "Ga 1.54 -1.01 0.26", "Ga -1.24 0.34 1.48", "N -1.50 0.35 -1.89", "N -1.51 2.07 0.54", "N 1.52 -0.95 2.11", "Ga -2.62 -0.87 -0.96", "N -2.61 -0.90 0.97", "Ga -1.46 2.17 -1.40", "N 1.13 -2.67 -0.76", "N 3.00 0.11 -0.26", "Ga -0.05 3.15 1.02"]}, "in_the_perfect_crystal": {"nearest_atoms": "3 Ga + 6 N at 1.97–2.43 Å", "host_atoms_that_moved_over_0.3_bonds": 0, "Lowdin_charge_e": -0.44, "moment_added_to_the_cell_muB": 0.0, "charge_correction_eV": 0.06, "atoms": ["F 0.00 0.00 0.00", "Ga 1.57 -0.91 -0.77", "Ga -1.57 -0.91 -0.77", "Ga 0.00 1.82 -0.77", "N 0.00 1.95 1.25", "N -1.69 -0.98 1.25", "N 1.69 -0.97 1.25", "N 1.66 0.96 -1.48", "N -1.66 0.96 -1.48", "N 0.00 -1.92 -1.48", "Ga -1.58 0.91 1.80", "Ga 1.58 0.91 1.80", "Ga 0.00 -1.82 1.80"]}}, "notes_on_the_results": {"doubts": ["Atoms over two bonds from the defect moved by up to 0.5 Å, so the core has shifted or been rebuilt, and the value holds for one defect in each 10 Å of line."]}, "run_times": ["r²SCAN relaxation of the host alone in the dipole's cell, with a search for lower electronic states, in our DFT code (672 atoms): 1,044 s on 32 vCPUs (AMD EPYC).", "a search of a defect's sites and shapes, with the learned potential PET-MAD, 2 runs (672 atoms): 453 to 821 s each on 16 vCPUs (AMD EPYC).", "r²SCAN relaxation of the defect in the dipole's cell, with a search for lower electronic states, in our DFT code, 2 runs (673 atoms): 2,715 to 4,095 s each on 32 vCPUs (Intel Xeon).", "relaxations with a learned potential, and not DFT, 12 runs (673 atoms): 13 to 45 s each on one shared H100.", "r²SCAN relaxation of the defect in the dipole's cell, with a search for lower electronic states, in our DFT code, 28 runs (673 atoms): 40 to 248 s each on one H100.", "r²SCAN relaxation of the host after the guest has left, in the dipole's cell, with a search for lower electronic states, in our DFT code, 8 runs (672 atoms): 49 to 128 s each on one H100.", "HSE06 single point of the defect in the dipole's cell, with a search for lower electronic states, in our DFT code, 5 runs (673 atoms): 84 to 104 s each on one H100.", "HSE06 single point of the host alone in the dipole's cell, with a search for lower electronic states, in our DFT code (672 atoms): 86 s on one H100.", "r²SCAN relaxation of carriers that the clean core traps, in the dipole's cell, with a search for lower electronic states, in our DFT code, 10 runs (672 atoms): 954 to 6,471 s each on 32 vCPUs (AMD EPYC, Intel Xeon).", "r²SCAN relaxation of the host after the guest has left, in the dipole's cell, with a search for lower electronic states, in our DFT code (672 atoms): 1,127 s on 32 vCPUs (AMD EPYC).", "HSE06 single point of carriers that the clean core traps, in the dipole's cell, with a search for lower electronic states, in our DFT code, which lacked memory, which ended unfinished: 1,293 s on 60 vCPUs (Intel Xeon).", "HSE06 single point of carriers that the clean core traps, in the dipole's cell, with a search for lower electronic states, in our DFT code (672 atoms): 4,823 s on 32 vCPUs (Intel Xeon).", "dielectric-dependent r²SCAN hybrid single point of the defect in the dipole's cell, with a search for lower electronic states, in our DFT code (673 atoms): 125 s on one H100.", "dielectric-dependent r²SCAN hybrid single point of the host alone in the dipole's cell, with a search for lower electronic states, in our DFT code (672 atoms): 103 s on one H200.", "r²SCAN relaxation of the host alone in the perfect supercell, with a search for lower electronic states, in our DFT code (672 atoms): 531 s on 32 vCPUs (AMD EPYC).", "r²SCAN relaxation of the defect in the perfect supercell, with a search for lower electronic states, in our DFT code (673 atoms): 3,128 s on 32 vCPUs (Intel Xeon).", "r²SCAN relaxation of the defect in the perfect supercell, with a search for lower electronic states, in our DFT code, 20 runs (673 atoms): 39 to 335 s each on one H100.", "HSE06 single point of the defect in the perfect supercell, with a search for lower electronic states, in our DFT code, 3 runs (673 atoms): 84 to 118 s each on one H100.", "HSE06 single point of the host alone in the perfect supercell, with a search for lower electronic states, in our DFT code (672 atoms): 81 s on one H100.", "dielectric-dependent r²SCAN hybrid single point of the defect in the perfect supercell, with a search for lower electronic states, in our DFT code (673 atoms): 106 s on one H100.", "dielectric-dependent r²SCAN hybrid single point of the host alone in the perfect supercell, with a search for lower electronic states, in our DFT code (672 atoms): 99 s on one H200."]}